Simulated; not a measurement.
{"formula": "RbMnCr2O8", "space_group": "P-1", "property": "altermagnetism and spin splitting", "method": {"name": "r²SCAN+U (U = 1.7 eV on Mn and 1 eV on Cr)", "program": "dft", "known_error": "Its classing of a given order agreed with a second analysis for all 137 antiferromagnets in our tests, so it is as sure as the calculated order and structure."}, "notes": ["The remaining notes are on the crystal's structure and ground state.", "In our tests on oxides, the gap in r²SCAN with a U missed measured ones by 0.5 eV on average, and was about as often too wide as too narrow.", "r²SCAN+U can choose the wrong magnetic order, or give one to a crystal that really has none."], "values": {"is_altermagnet": false, "largest_spin_moment_within_a_sphere_μB": 3.25}, "structure": {"cell": {"a": 4.994, "b": 5.133, "c": 8.074, "alpha": 82.73, "beta": 85.32, "gamma": 66.44}, "sites": [["Rb", "1a", 0, 0, 0], ["Mn", "1b", 0, 0, 0.5], ["Cr", "2i", 0.3865, 0.3718, 0.3025], ["O", "2i", 0.2476, 0.7929, 0.6801], ["O", "2i", 0.2215, 0.2304, 0.4507], ["O", "2i", 0.2781, 0.7114, 0.3238], ["O", "2i", 0.3095, 0.3375, 0.1205]], "relaxed_in": "r²SCAN+U (U = 1.7 eV on Mn and 1 eV on Cr)", "starting_structure": "a calculated one from the Open Quantum Materials Database"}, "ground_state": {"method": "r²SCAN+U", "program": "dft", "energy_above_hull_meV_per_atom": 11, "magnetic_order": "antiferromagnetic"}, "notes_on_the_results": {"notes": ["In the calculated order, spins are opposed in all of the Mn–Mn pairs at 4.99 Å and in all at 5.13 Å. The real crystal's pattern can be another.", "It isn't an altermagnet, since a translation takes one spin's atoms to the other's, which makes the two spins' bands the same at every k-point. None of the orders that were searched is one."]}}